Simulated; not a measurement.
{"formula": "Cu2ScSb2O4Se2", "space_group": "I4/mmm", "property": "magnetic ground state among collinear orders", "method": {"name": "r²SCAN+rVV10", "program": "dft", "known_error": "On oxides and halides that come out as metals without a U in our tests, it told rightly whether a magnet has a net moment or is an antiferromagnet in 25 of 44, and gave moments to 32 of 38 that have no magnetic order. Its competing phases and elements may have used any of our builds. Put on one zero, their energies agreed within 0.13 meV per atom in nine of ten, but about one magnetic run in fifty ended in another state."}, "notes": ["The values leave out spin–orbit coupling."], "values": {"magnetic_order": "none", "kind_of_order_is_decided_in_this_method": true, "net_moment_μB_per_formula_unit": 0.0}, "structure": {"cell": {"a": 3.689, "c": 24.229}, "sites": [["Cu", "4d", 0, 0.5, 0.25], ["Sc", "2a", 0, 0, 0], ["Sb", "4e", 0, 0, 0.4026], ["O", "8g", 0, 0.5, 0.053], ["Se", "4e", 0, 0, 0.1849]], "relaxed_in": "r²SCAN+rVV10", "starting_structure": "a calculated one from the Alexandria database"}, "ground_state": {"method": "r²SCAN+rVV10", "program": "dft", "energy_above_hull_meV_per_atom": 14}, "notes_on_the_results": {"notes": ["No lower state came from starting with parallel or opposed spins.", "The ground state's Fermi level lies about 0.4 eV below a gap of about 0.3 eV, with 1 hole between them for every 11 atoms."]}}